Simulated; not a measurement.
{"material": "amorphous Zr₄₂Hf₂₅Ti₂₅Ta₈ oxide", "nominal_atomic_percent": {"Hf": 8.22, "O": 67.11, "Ta": 2.63, "Ti": 8.22, "Zr": 13.82}, "how_its_cells_were_made": "The learned potential PET-MAD-S 1.6 cooled 6 melts of about 99 atoms (starting temperature 3700 to 4400 K) at 82 to 290 K/ps, with its pressure corrected to DFT's, to 45% of their starting temperature, and then to 300 K in a few ps. VASP, in r²SCAN+rVV10 without spin, then relaxed each glass's atoms and volume at 0 K. Springs kept the hot anions from pairing. So fast a quench leaves more disorder than a real glass has, and the composition may really crystallise or unmix.", "cells": 6, "density": {"method": "The volume that VASP's r²SCAN+rVV10 gave after the learned potential's quench.", "known_error": "It was 4% from the measured density (root mean square) in 45 oxide glasses and dense films.", "g_per_cm3": 6.25}, "thermal_conductivity": {"method": "Calculated by the harmonic theory of Allen and Feldman, in r²SCAN+rVV10 without spin, by our plane-wave PAW DFT code. That relaxed each cell's atoms again at its volume, to 0.003 eV/Å, and found its force constants by perturbation theory, at 500 eV and Γ. They were interpolated to 4×4×4 wavevectors, with the long-ranged forces of the Born charges. A mode's diffusivity sums its couplings to the others by the heat flux, and we gave that sum's delta function a Gaussian's standard deviation of 1.1 to 1.2 meV, which is four spacings of the lower half of the modes. The modes have Bose–Einstein statistics, and the structure is frozen at every temperature. Anharmonicity, the long free paths of sound waves, any electrons' heat and a film's interfaces are left out.", "known_error": "It usually reads low, and it failed its check on films. For about 55 bulk oxide glasses at room temperature, it gave a median 0.8 of the measured value, and 0.65 to 1.1 for eight in ten. About a quarter of those were measured as diffusivities, which we multiplied by our own heat capacities. For 19 oxide and nitride films the median was 0.8 too, but that range was 0.5 to 1.6, and it predicted the changes between one laboratory's films no better than assuming none. In–Zn and In–Ga–Zn oxides read 0.45 to 0.75, and no oxide of Hf or Zr could be checked. Other temperatures are nearly unchecked, and the cold values can be much lower still, as Si₃N₄'s was at 100 K.", "numerical_tests": "In tests on three to fourteen oxide cells each, other k-points, a higher cutoff or HSE06 moved the value at 300 K by under 2%. Twice the atoms moved Al₂O₃'s by 2%, and SiO₂'s by −1 ± 8%. VASP's force constants, with our own sum, agreed within 3% in two cells.", "at_300_k_w_per_m_k": 0.899, "its_standard_error_over_the_cells": 0.02, "by_cell_at_300_k_w_per_m_k": {"1": 0.93, "2": 0.869, "3": 0.947, "4": 0.852, "5": 0.876, "6": 0.918}, "thermal_diffusivity_at_300_k_mm2_per_s": 0.361, "by_temperature_w_per_m_k": {"100 K": 0.415, "150 K": 0.595, "200 K": 0.73, "250 K": 0.828, "300 K": 0.899, "400 K": 0.987, "500 K": 1.04, "600 K": 1.07}}, "minimum_thermal_conductivity": {"method": "Cahill and Pohl's formula, for comparison, with the speeds of sound from Voigt's averages of VASP's r²SCAN+rVV10 elastic constants. For those a learned potential proposed how the ions follow a strain.", "known_error": "For about 75 oxides and nitrides, the value at 300 K was a median 1.0 times the measured one, and 0.7 to 1.6 for eight in ten. Such cells' Young's moduli average about a fifth under the measured ones, so the speeds are probably a tenth low.", "longitudinal_and_transverse_speeds_km_per_s": [5.4, 2.84], "at_300_k_w_per_m_k": 1.0, "at_high_temperature_w_per_m_k": 1.1}, "thermodynamics": {"method": "Our harmonic sums over the same r²SCAN+rVV10 modes of our DFT code, at constant volume.", "known_error": "They weren't checked against measurements. They leave out anharmonicity, expansion, the glass transition and the configurational entropy.", "heat_capacity_j_per_g_k": {"100 K": 0.154, "150 K": 0.241, "200 K": 0.309, "250 K": 0.36, "300 K": 0.398, "400 K": 0.446, "500 K": 0.473, "600 K": 0.49}, "vibrational_entropy_at_300_k_j_per_k_and_mole_of_atoms": 18.7, "zero_point_energy_mev_per_atom": 70.5}, "vibrations": {"method": "Our sums over the same harmonic r²SCAN+rVV10 modes and Allen–Feldman diffusivities of our DFT code, with the cells pooled. A participation ratio is 1 where all atoms share a mode's energy equally.", "known_error": "They weren't checked against measurements. In four cells of various glasses, VASP's wavenumbers agreed within about 5 cm⁻¹ (root mean square). So small a cell describes the lowest band poorly, and overstates a localised mode's participation ratio.", "columns": ["per cent of the modes", "their mean diffusivity in mm²/s", "per cent of the conductivity at 300 K", "their mean participation ratio at Γ", "per cent of the infrared intensity at Γ, by the Born charges of every cell"], "by_wavenumber_per_cm": {"0 to 50": [1.2, 1.023, 4.7, 0.18, 0.0], "50 to 100": [6.1, 0.536, 11.9, 0.23, 0.6], "100 to 150": [8.7, 0.418, 13.2, 0.27, 1.7], "150 to 200": [8.5, 0.383, 11.4, 0.36, 2.9], "200 to 250": [8.6, 0.354, 10.3, 0.41, 5.8], "250 to 300": [8.4, 0.337, 9.1, 0.42, 9.8], "300 to 350": [7.7, 0.318, 7.5, 0.42, 11.6], "350 to 400": [7.3, 0.311, 6.4, 0.4, 12.6], "400 to 450": [7.6, 0.308, 6.2, 0.38, 12.5], "450 to 500": [7.3, 0.295, 5.3, 0.37, 11.3], "500 to 550": [6.3, 0.284, 4.0, 0.33, 8.5], "550 to 600": [5.4, 0.285, 3.2, 0.31, 7.0], "600 to 650": [4.4, 0.277, 2.2, 0.28, 5.8], "650 to 700": [2.9, 0.292, 1.4, 0.29, 3.0], "700 to 750": [3.4, 0.31, 1.6, 0.29, 2.1], "750 to 800": [2.9, 0.275, 1.0, 0.2, 2.1], "800 to 850": [1.9, 0.202, 0.4, 0.14, 1.3], "850 to 900": [1.1, 0.107, 0.1, 0.07, 0.8], "900 to 950": [0.3, 0.143, 0.0, 0.05, 0.5], "950 to 1000": [0.1, 0.011, 0.0, 0.02, 0.1]}}, "dielectric_response": {"method": "Perturbation theory in r²SCAN+rVV10 by our DFT code, on a shifted 2×2×2 mesh, with the ions' part from the harmonic modes at Γ. One soft mode can dominate that part in a cell, so these are medians over every cell.", "known_error": "These weren't themselves checked against measurements. In 356 oxide cells both constants were a median 2% above those of a method in VASP, whose static constant erred by about 25% against measured oxides. That one was 1.6 to 1.8 times too high for five of nine films with much La or Zr, and only 0.4 to 0.6 of the four highest measured constants, those of Nb₂O₅, SrTa₂O₆, LaLuO₃ and a bismuth borate.", "electronic_dielectric_constant": 4.68, "static_dielectric_constant": 21.6, "mean_born_charges_e": {"Hf": 5.15, "O": -2.54, "Ta": 5.92, "Ti": 4.84, "Zr": 5.26}}, "notes_on_the_results": {"remarks": ["1 of the 6 melts showed Bragg peaks at first, and ended amorphous only when cooled again, faster."]}, "run_times": ["r²SCAN+rVV10 relaxation, perturbation theory with a field and Allen–Feldman sums in our DFT code, 6 runs (97 to 103 atoms): 568 to 820 s each on 16 vCPUs (AMD EPYC)."]}